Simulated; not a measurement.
{"material": "amorphous SiO₂/largely crystalline HfO₂ with an oxide layer of 50% Li and 50% Lu", "family": "dipole layers between amorphous silica and largely crystalline hafnia", "design": {"dopant": "Li", "codopant": "Lu", "share": 50}, "added_cations_1e14_per_cm2": {"Li": 3.63, "Lu": 3.63}, "method": "Learned potentials made this structure. NEP89 quenched the two films, and PET-MAD relaxed them, and then, with every mass set to 25 u, melted the middle of the stack at 5000 K, held it at 3200 K for 4.5 ps, cooled it to 1400 K in 9 ps and then to 100 K, and relaxed it. r²SCAN at 500 eV (PAW, Γ point, dipole correction) then relaxed it for up to 12 steps, towards 0.12 eV/Å. Atoms tagged 0 stayed where the potentials put them, and those tagged 2 moved as one body. The undoped stacks' and crystalline oxides' values were calculated beforehand in the DFT code, with the same PAW files. A threshold shift is the vacuum step of a blank, which is the same stack with a layer of HfO₂, less this stack's.", "check_against_measurements": "This method missed its check: for six elements, differences between mean shifts were 0.32 V off, where 0.25 was allowed and predicting no change gives 0.44. That supports a large change's direction, and not its size. The other quantities are unchecked. No measured shift was compared for Li. No measured shift was compared for Lu.", "limits": "There is no silicon channel, gate metal or fixed charge, and the layer was put at the interface by hand. The potentials have no explicit long-range electrostatics. PET-MAD's energies favour large dipoles more than r²SCAN's do, so it probably exaggerates differences between layers. The slab's free faces can set its gap. The melt's height is fixed by an assumed volume for each oxide, which the added thickness mostly repeats.", "note": "This is one small glass. Its step scatters from glass to glass by 0.6 to 1.2 V, depending on the layer, so only the mean of many is a prediction. A state's shares are as the DFT code divides it among the atoms, and another division would give other shares.", "zero_of_the_shifts": "The blank only adds HfO₂ to HfO₂, which should shift nothing, yet its vacuum step lies 0.26 ± 0.05 V from that of the stack with no layer, for an unknown cause. So the zero of these shifts is unsure by about that much, and those from the blank were mostly more negative than the measured ones.", "threshold_shift_of_all_cells_V": {"mean": -0.632, "standard_error": 0.084, "cells": 128, "mean_from_the_stack_with_no_layer": -0.367}, "r2SCAN": {"vacuum_step_hafnia_less_silica_eV": -0.433, "slab_gap_eV": 3.71, "highest_filled_state_shares": {"Si": 0.02, "O": 0.92, "Hf": 0.03, "Lu": 0.02, "Li": 0.01}, "lowest_empty_state_shares": {"Si": 0.0, "O": 0.41, "Hf": 0.58, "Lu": 0.0, "Li": 0.0}, "threshold_shift_V": -1.432, "largest_force_left_eV_per_angstrom": 0.059, "dopants": {"Li": {"effective_coordination_number": 3.32, "oxygen_bond_angstrom": 1.949, "share_of_its_oxygens_on_Si": 0.57, "share_of_its_oxygens_on_Hf": 0.64}, "Lu": {"effective_coordination_number": 4.81, "oxygen_bond_angstrom": 2.175, "share_of_its_oxygens_on_Si": 0.5, "share_of_its_oxygens_on_Hf": 0.65}}, "Si_O_Si_bridges": 42, "oxygens_on_one_Si": 12, "O_O_bonds": 0}, "structure_from_the_learned_potentials": {"cell_angstrom": [10.5, 10.5, 28.0], "elements": "Si O O O O Si O Si O O O O O O O O Si O O O O Si Si O Si Si Si Si O O O O O O O O O Si O O O Si Si O O O Si O Si Si Si Si O O Si O O O O O O O Si Si O O Si Si O Si O O O O O O O Hf O O O O O O Hf Hf Hf Hf Hf Hf Hf O O Hf Hf Hf Hf Hf Hf Hf Hf Hf Hf O O O O O Hf O O O Hf O O Hf O O O O O O O O O O O O O Hf O O Hf O O O O O Hf O O O O O O O O O Lu Li O Li Lu Li Lu O Lu Li O O", "tags": "0000011001100101111111111000100010000001101111100111010010010100111111102211121211121211122221211111122122122111212211122212221222112222111221121111111111111111", "positions_angstrom": [[9.438, 1.567, 7.223], [3.667, 6.087, 7.382], [10.252, 8.343, 5.602], [7.912, 2.169, 7.375], [0.241, 3.894, 8.504], [0.543, 9.028, 11.551], [6.742, 4.421, 14.738], [0.986, 3.529, 7.13], [6.335, 0.138, 7.137], [6.551, 5.885, 11.648], [6.549, 1.184, 11.795], [3.45, 8.221, 8.905], [4.907, 9.695, 5.245], [1.449, 2.191, 10.318], [9.073, 8.654, 8.101], [10.317, 8.364, 12.81], [9.926, 7.077, 13.768], [5.066, 3.3, 11.343], [0.715, 4.776, 10.734], [5.0, 0.099, 13.696], [2.087, 9.194, 11.84], [5.259, 6.644, 11.007], [7.658, 3.188, 15.108], [8.853, 6.242, 12.821], [10.027, 4.901, 9.605], [6.342, 1.71, 7.492], [2.511, 9.424, 8.315], [1.383, 8.343, 5.806], [2.656, 10.11, 15.22], [2.467, 2.821, 7.253], [5.47, 8.047, 7.186], [5.261, 2.635, 6.676], [6.676, 5.848, 17.007], [9.355, 0.16, 6.442], [1.267, 4.969, 6.456], [10.402, 2.577, 6.367], [9.43, 6.233, 8.842], [3.481, 10.419, 5.657], [10.253, 1.352, 8.616], [1.86, 10.469, 9.316], [5.377, 6.555, 9.368], [2.72, 5.62, 6.136], [6.517, 0.646, 13.37], [8.701, 4.735, 10.582], [6.008, 1.959, 9.116], [5.22, 8.151, 11.539], [1.203, 3.389, 11.432], [7.583, 8.795, 5.857], [6.082, 9.27, 6.322], [5.515, 1.861, 10.71], [4.078, 4.294, 12.232], [9.367, 7.735, 9.409], [2.229, 6.995, 5.372], [10.42, 0.024, 11.067], [9.071, 9.065, 6.513], [2.196, 9.582, 5.087], [0.055, 2.706, 12.345], [1.453, 8.596, 7.412], [3.56, 4.339, 5.469], [8.247, 7.5, 10.572], [3.37, 10.364, 7.297], [0.233, 8.169, 10.164], [4.518, 7.212, 8.194], [3.714, 2.834, 6.156], [1.377, 2.64, 14.598], [3.846, 2.146, 17.765], [10.441, 2.237, 13.894], [8.126, 6.054, 11.407], [2.603, 3.601, 12.134], [0.609, 0.863, 9.888], [4.228, 0.877, 10.618], [3.457, 1.497, 5.226], [0.239, 9.813, 20.887], [3.743, 2.039, 21.095], [10.485, 7.426, 17.7], [7.69, 2.994, 16.75], [1.561, 0.557, 18.306], [7.242, 0.567, 22.476], [9.246, 3.184, 14.511], [7.238, 9.813, 20.888], [4.854, 5.844, 18.951], [5.858, 0.673, 19.108], [2.044, 3.112, 19.356], [5.49, 6.974, 22.906], [6.723, 5.296, 18.929], [3.741, 0.565, 22.474], [7.426, 1.916, 18.418], [3.794, 0.576, 18.828], [0.421, 6.003, 19.005], [1.99, 8.404, 21.371], [8.991, 3.157, 21.391], [8.989, 4.531, 22.86], [1.992, 1.717, 22.911], [8.602, 6.871, 16.852], [5.491, 8.404, 21.371], [0.148, 9.473, 18.598], [1.186, 0.642, 15.93], [5.233, 5.669, 15.395], [3.722, 7.519, 18.476], [3.684, 4.116, 18.42], [7.066, 9.459, 18.616], [7.24, 5.823, 22.486], [3.74, 5.824, 22.485], [5.385, 7.404, 14.455], [8.99, 6.972, 22.906], [5.489, 9.778, 22.838], [4.032, 9.562, 17.652], [1.988, 4.531, 22.86], [5.492, 3.156, 21.392], [10.381, 9.821, 16.628], [4.007, 7.187, 16.59], [8.851, 8.664, 19.28], [0.24, 5.823, 22.484], [9.112, 5.223, 16.022], [3.738, 4.564, 20.906], [0.241, 0.567, 22.474], [8.676, 5.9, 18.761], [5.556, 8.291, 19.282], [7.409, 0.386, 17.118], [0.239, 4.565, 20.904], [5.49, 4.532, 22.86], [7.241, 4.565, 20.905], [1.908, 8.43, 19.27], [0.241, 2.042, 21.096], [8.993, 9.776, 22.839], [1.989, 6.973, 22.904], [10.217, 0.703, 14.371], [3.741, 7.287, 21.089], [0.239, 7.286, 21.088], [8.991, 8.402, 21.371], [0.584, 6.102, 14.277], [5.842, 3.44, 19.07], [1.992, 3.156, 21.391], [8.991, 1.716, 22.913], [7.24, 7.286, 21.088], [7.242, 2.041, 21.097], [7.334, 8.477, 16.861], [4.009, 5.716, 11.443], [0.263, 2.324, 18.644], [5.493, 1.716, 22.913], [1.992, 9.778, 22.839], [9.097, 7.793, 14.998], [0.344, 4.432, 17.878], [3.736, 9.812, 20.886], [2.389, 5.861, 18.716], [3.816, 4.498, 16.483], [0.191, 2.278, 16.732], [4.307, 4.508, 13.801], [8.517, 9.914, 15.451], [6.577, 8.113, 13.205], [9.34, 0.754, 18.848], [3.077, 1.624, 9.368], [0.465, 4.487, 15.659], [3.356, 3.329, 14.949], [4.428, 9.05, 15.561], [8.887, 3.176, 19.262], [4.014, 9.774, 11.97], [8.976, 4.225, 17.577], [7.435, 9.846, 13.619], [7.073, 1.781, 14.423]]}, "structure_after_r2SCAN": {"cell_angstrom": [10.5, 10.5, 28.0], "elements": "Si O O O O Si O Si O O O O O O O O Si O O O O Si Si O Si Si Si Si O O O O O O O O O Si O O O Si Si O O O Si O Si Si Si Si O O Si O O O O O O O Si Si O O Si Si O Si O O O O O O O Hf O O O O O O Hf Hf Hf Hf Hf Hf Hf O O Hf Hf Hf Hf Hf Hf Hf Hf Hf Hf O O O O O Hf O O O Hf O O Hf O O O O O O O O O O O O O Hf O O Hf O O O O O Hf O O O O O O O O O Lu Li O Li Lu Li Lu O Lu Li O O", "tags": "0000011001100101111111111000100010000001101111100111010010010100111111102211121211121211122221211111122122122111212211122212221222112222111221121111111111111111", "positions_angstrom": [[9.438, 1.567, 7.223], [3.667, 6.087, 7.382], [10.252, 8.343, 5.602], [7.912, 2.169, 7.375], [0.241, 3.894, 8.504], [0.572, 9.042, 11.482], [6.815, 4.464, 14.546], [0.986, 3.529, 7.13], [6.335, 0.138, 7.137], [6.549, 5.936, 11.645], [6.592, 1.289, 11.714], [3.45, 8.221, 8.905], [4.907, 9.695, 5.245], [1.484, 2.234, 10.246], [9.073, 8.654, 8.101], [10.333, 8.37, 12.717], [9.98, 7.072, 13.66], [5.062, 3.386, 11.217], [0.708, 4.831, 10.698], [5.108, 0.167, 13.649], [2.119, 9.183, 11.734], [5.276, 6.706, 10.975], [7.733, 3.248, 14.969], [8.919, 6.196, 12.748], [10.006, 4.899, 9.589], [6.342, 1.71, 7.492], [2.511, 9.424, 8.315], [1.383, 8.343, 5.806], [2.718, 10.114, 14.942], [2.467, 2.821, 7.253], [5.47, 8.047, 7.186], [5.261, 2.635, 6.676], [6.731, 5.89, 16.814], [9.355, 0.16, 6.442], [1.267, 4.969, 6.456], [10.402, 2.577, 6.367], [9.43, 6.233, 8.842], [3.481, 10.419, 5.657], [10.253, 1.352, 8.616], [1.878, 10.504, 9.285], [5.41, 6.559, 9.342], [2.72, 5.62, 6.136], [6.61, 0.699, 13.262], [8.664, 4.71, 10.533], [5.989, 1.966, 9.084], [5.253, 8.233, 11.444], [1.223, 3.435, 11.353], [7.583, 8.795, 5.857], [6.082, 9.27, 6.322], [5.508, 1.917, 10.67], [4.087, 4.359, 12.133], [9.368, 7.735, 9.4], [2.229, 6.995, 5.372], [10.457, 0.048, 11.048], [9.071, 9.065, 6.513], [2.196, 9.582, 5.087], [0.071, 2.731, 12.234], [1.453, 8.596, 7.412], [3.56, 4.339, 5.469], [8.248, 7.499, 10.556], [3.37, 10.364, 7.297], [0.247, 8.191, 10.101], [4.518, 7.212, 8.194], [3.714, 2.834, 6.156], [1.458, 2.63, 14.444], [3.879, 2.152, 17.511], [10.497, 2.251, 13.781], [8.126, 6.039, 11.373], [2.621, 3.662, 12.044], [0.635, 0.893, 9.872], [4.221, 0.934, 10.628], [3.457, 1.497, 5.226], [0.289, 9.83, 20.67], [3.793, 2.056, 20.879], [10.546, 7.429, 17.524], [7.725, 3.077, 16.608], [1.62, 0.557, 18.064], [7.292, 0.584, 22.259], [9.324, 3.22, 14.396], [7.288, 9.83, 20.672], [4.925, 5.869, 18.764], [5.899, 0.697, 18.906], [2.114, 3.089, 19.146], [5.54, 6.991, 22.69], [6.775, 5.284, 18.717], [3.791, 0.583, 22.258], [7.478, 1.93, 18.232], [3.841, 0.617, 18.629], [0.47, 6.003, 18.829], [2.04, 8.422, 21.155], [9.041, 3.175, 21.175], [9.038, 4.549, 22.644], [2.041, 1.734, 22.694], [8.642, 6.9, 16.69], [5.54, 8.421, 21.155], [0.198, 9.467, 18.386], [1.281, 0.638, 15.765], [5.297, 5.71, 15.225], [3.77, 7.528, 18.293], [3.741, 4.127, 18.238], [7.112, 9.485, 18.415], [7.289, 5.841, 22.269], [3.79, 5.841, 22.269], [5.461, 7.44, 14.28], [9.039, 6.99, 22.69], [5.539, 9.795, 22.622], [4.064, 9.589, 17.466], [2.038, 4.549, 22.644], [5.541, 3.173, 21.176], [10.458, 9.817, 16.421], [4.062, 7.2, 16.411], [8.892, 8.663, 19.057], [0.29, 5.84, 22.268], [9.205, 5.267, 15.863], [3.788, 4.581, 20.69], [0.291, 0.584, 22.258], [8.731, 5.905, 18.581], [5.614, 8.313, 19.071], [7.476, 0.431, 16.931], [0.289, 4.582, 20.688], [5.54, 4.549, 22.643], [7.29, 4.583, 20.689], [1.963, 8.449, 19.065], [0.29, 2.059, 20.879], [9.043, 9.794, 22.623], [2.039, 6.99, 22.688], [10.273, 0.712, 14.209], [3.79, 7.304, 20.873], [0.289, 7.304, 20.871], [9.04, 8.42, 21.155], [0.681, 6.136, 14.132], [5.862, 3.444, 18.878], [2.042, 3.173, 21.175], [9.041, 1.733, 22.697], [7.29, 7.304, 20.872], [7.292, 2.059, 20.88], [7.364, 8.518, 16.66], [3.999, 5.805, 11.394], [0.318, 2.318, 18.44], [5.543, 1.733, 22.697], [2.041, 9.796, 22.623], [9.139, 7.808, 14.858], [0.416, 4.425, 17.713], [3.785, 9.829, 20.67], [2.445, 5.873, 18.532], [3.872, 4.542, 16.323], [0.222, 2.26, 16.535], [4.351, 4.525, 13.694], [8.588, 9.942, 15.278], [6.65, 8.182, 13.03], [9.403, 0.755, 18.648], [3.095, 1.632, 9.325], [0.561, 4.515, 15.513], [3.486, 3.299, 14.878], [4.493, 9.078, 15.409], [8.944, 3.184, 19.062], [4.014, 9.825, 11.984], [9.046, 4.256, 17.417], [7.531, 9.891, 13.414], [7.186, 1.81, 14.318]]}, "run_times": ["melt and quench of 2 cells with the learned potential PET-MAD, 64 runs (160 atoms): 1,886 to 5,383 s each on 4 vCPUs (AMD EPYC, Intel Xeon).", "r²SCAN relaxation, 128 runs (160 atoms): 102 to 1,441 s each on 16 vCPUs (AMD EPYC, Intel Xeon).", "HSE06 single point, 4 runs (160 atoms): 375 to 519 s each on 16 vCPUs (AMD EPYC)."]}